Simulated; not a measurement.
{"formula": "In3CrF6", "space_group": "P4/mnc", "property": "electric field gradients and quadrupole couplings", "method": {"name": "r²SCAN+U (U = 1 eV on Cr)", "program": "dft", "known_error": "In our tests on 74 crystals, none a known magnet or with a U, 83 quadrupole couplings lay typically 10% from the measured ones, but small ones can be far off, and in four salts with nearly degenerate d orbitals Fe's Mössbauer splittings were mostly 1.6 to 3 times too large."}, "notes": ["The gradients are for atoms at rest. Vzz is the tensor's principal value of largest size. A coupling is the size of eQVzz/h, for the isotope's tabulated quadrupole moment Q (Stone, IAEA, INDC(NDS)-0833, 2021). A site's number counts its element's sites in the structure's order.", "Spin–orbit coupling is left out, which can move the gradients at and beside In. In our tests it moved some heavy elements' by next to nothing, and Bi's in Bi₂Se₃ by over half.", "The gradients are those of the magnetic state, whose order, uneven filling of the orbitals or slight distortion can give a site a gradient or an asymmetry that the structure's symmetry forbids. Where it makes a site's atoms differ, the largest is given. An NQR line leaves out the hyperfine field of that order, which would split it.", "The remaining notes are on the crystal's structure and ground state.", "In our tests on five chlorides and bromides, the gap in r²SCAN with a U was up to 1.5 eV too narrow. We have tested no fluoride, whose gap may be several eV too narrow.", "r²SCAN+U can choose the wrong magnetic order, or give one to a crystal that really has none."], "caution": "Some of these results are doubtful; see the notes after them.", "structure": {"cell": {"a": 6.192, "c": 9.081}, "sites": [["In", "2a", 0, 0, 0], ["In", "4d", 0, 0.5, 0.25], ["Cr", "2b", 0, 0, 0.5], ["F", "4e", 0, 0, 0.2884], ["F", "8h", 0.2196, 0.3673, 0]], "relaxed_in": "r²SCAN+U (U = 1 eV on Cr)", "starting_structure": "a calculated one from the Alexandria database"}, "values": {"sites": {"In1": {"Vzz_1e21_V_per_m2": 0.0}, "In2": {"Vzz_1e21_V_per_m2": 3.89, "asymmetry": 0.77, "Vzz_axis": "at right angles to c", "isotope": "115In", "quadrupole_coupling_size_MHz": 72.6, "highest_NQR_line_MHz": 11.5}, "Cr": {"Vzz_1e21_V_per_m2": 0.015, "asymmetry": 0.0, "isotope": "53Cr", "quadrupole_coupling_size_MHz": 0.055, "highest_NQR_line_MHz": 0.028}, "F1": {"Vzz_1e21_V_per_m2": 7.36, "asymmetry": 0.0}, "F2": {"Vzz_1e21_V_per_m2": 7.16, "asymmetry": 0.17}}}, "ground_state": {"method": "r²SCAN+U", "program": "dft", "energy_above_hull_meV_per_atom": 78, "magnetic_order": "antiferromagnetic", "kind_of_order_is_decided_in_this_method": false}, "notes_on_the_results": {"notes": ["By Löwdin's projections, In2's p orbital along the axis of Vzz holds 0.17 electrons, and the two across it 0.22 each on average. These counts move charge from anions to cations, so they compare only between sites with like neighbours, and to about 0.03 electron. In our tests an imbalance of under 0.2 electron followed the gradient poorly.", "At In1, Vzz is under 0.005 in size, and is counted as zero.", "The remaining notes are on the crystal's structure and ground state.", "Another structure of this formula, one from Alexandria in space group R-3, lies 57 meV per atom below the crystal.", "The magnetic order is undecided, since the lowest states are too close to rank with confidence."]}, "run_times": {"this_property": ["r²SCAN+U single point with electric field gradients (20 atoms, 108 k-points, spin-polarised): 23 s on 16 vCPUs (AMD EPYC).", "r²SCAN+U single point (20 atoms, 108 k-points, spin-polarised): 32 s on 16 vCPUs (AMD EPYC).", "Together these used 15 vCPU-minutes."]}}